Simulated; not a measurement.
{"fragment": "Ta(CH3OH)(CH3O)N", "formula": "TaC2H7NO2", "face": "ε-TaN(10-11)", "about": "Part of a network of reactions for the thermal atomic layer deposition of TaN on itself. The slab was cut from the crystal at rev-vdW-DF2's lattice (a = 5.210, c = 2.913 Å), and is 9.2 Å thick, with its lowest 58% of atoms held and N outermost. In rev-vdW-DF2 it had the lowest surface energy of 12 endings with the film's own formula, of 4 low-index faces that aren't polar, each in its smallest cell. In rev-vdW-DF2's tests of this slab with Cl, CO and an adatom, a finer k-mesh than the energies' moved an energy of adsorption by up to 0.02 eV (0.7%), a wider cell (where the site was the same) by 0.006 eV (0.3%), and more held layers by 0.03 eV (1.1%), where the percentages are of those energies' mean size. Vibrations are taken on a rigid slab, so by the reduced mass the stretch of a bond to one of its N, other than H's, can be a quarter or more too low. The film is taken to be this form of the crystal, though it may grow in another, or be amorphous.", "method": "Plane-wave PAW DFT. rev-vdW-DF2 made the structures and vibrations, from starts that learned potentials proposed, and r²SCAN+rVV10, optB88-vdW and RPBE are single points on those structures. optB88-vdW is close kin to rev-vdW-DF2, so their agreement shows little, and RPBE has no dispersion, so it binds large fragments too weakly. A star marks what is adsorbed. Each fragment is alone in its cell on a clean face, where a film that grows is crowded and rough. Energies are electronic, with no zero-point energy unless they say so. The slab is Ta48N48, with its lowest 56 atoms held, in a cell of 1.12 nm² by 27.5 Å, with a dipole correction. Its k-mesh is 2×2 shifted for structures and 3×3 shifted for energies, which are extrapolated from a Gaussian smearing of 0.2 eV. Each energy had a search for lower electronic states. rev-vdW-DF2's also tested for a magnet, and the other methods have spin only where it found one. Free molecules and solids were relaxed in rev-vdW-DF2 too, in cells and meshes of their own, and each method has one cutoff for them and the slab. Atoms count as bonded within 1.22 times the sum of their covalent radii plus 0.1 Å, and hollows of different stacking aren't told apart. Wavenumbers are with the slab held still, so by the reduced mass the stretch of a bond to one of its atoms is too low, by up to about half where that atom is much the lighter.", "search": "The learned potential PET-MAD relaxed 112 starts, which were made by docking it at random sites. It then tried 96 changes to the lowest. Another learned potential relaxed 144 more starts. DFT relaxed 5 of the proposed structures.", "known_errors": ["Against 9 binding energies of H, O and small molecules on Ru, Rh and Ir, derived from measurements, the mean absolute error was 0.33 eV (29% of the mean size) in rev-vdW-DF2, 0.49 (43%) in r²SCAN+rVV10, 0.33 (29%) in optB88-vdW and 0.29 (25%) in RPBE. In rev-vdW-DF2, all of them were too strong. RPBE's error is mostly that of NH₃ and two alkanes, which it binds too weakly or not at all. In rev-vdW-DF2, 7 differences between them of over 0.2 eV (0.61 on average) were 25% off, and 100% had the right sign. So rev-vdW-DF2 missed our pass mark (0.2 eV and 25%, with differences under 50% off and 85% right in sign). Trends between faces are barely tested. No measured case had a halogen, a precursor or a large ligand, or was on Mo or a compound.", "In all 26 whole reactions that were checked against tabulated enthalpies (of metal halides, carbonyls and RuO₄), all four methods put the way from the gaseous precursor to the film too far uphill, by a mean 1.6 to 1.9 eV a molecule (47% to 57% of the mean size). Their spread doesn't show this error, and how it's shared among the steps is unknown.", "A random 75 early fragments were searched again, about three times as hard and from another seed. In rev-vdW-DF2 that found a state over 0.1 eV lower (3% of a mean formation energy) in 6 of them, by at most 0.8 eV. The larger ones among them had had about 50 to 65 starts on PET-MAD, where later ones have 112."], "first_starts_that_became_something_else_on_PET-MAD": {"Ta(CH3O)2N* + H*": 16, "Ta(CH3O)N* + CH3OH*": 9, "Ta(CH3OH)N* + CH3O*": 2, "Ta(CH3O)2(NH)*": 1, "others": 3}, "formation_energy_eV": {"reaction": "Ta(solid) + 2 CH4(g) + 2 H2O(g) + NH3(g) → Ta(CH3OH)(CH3O)N* + 4 H2(g)", "rev-vdW-DF2": -1.89, "r²SCAN+rVV10": -1.98, "optB88-vdW": -2.27, "RPBE": 0.08, "range": "2.35 eV, 151% of their mean size (0.38 eV without RPBE)", "signs": "differ, but only by RPBE's"}, "in_rev-vdW-DF2": {"bonded": "Ta to 1 N and 4 Ta; O to 1 Ta; N to 2 Ta", "bonds_to_the_slab_Å": {"Ta1–N(s)": [2.23], "Ta1–Ta(s)": [2.71, 2.99, 3.21, 3.27], "O12–Ta(s)": [2.14], "N13–Ta(s)": [2.06, 2.41]}, "own_bonds_Å": {"Ta1–O6": 2.14, "C2–O6": 1.46, "Ta1–O12": 2.06, "C8–O12": 1.44, "Ta1–N13": 1.88}, "bader_charge_e": -0.53, "bader_charges_e": {"Ta1": 1.59, "C2": 0.41, "O6": -1.15, "C8": 0.45, "O12": -1.18, "N13": -1.46}, "work_function_eV": {"clean": 4.28, "with_it": 3.3}, "d_band_centre_of_the_bonded_atoms_when_clean_eV": 0.9, "largest_move_of_a_slab_atom_Å": 0.22, "wavenumbers_cm-1": "72 85 103 112 116 125 135 154 160 175 204 230 252 365 383 431 505 663 748 962 997 1096 1129 1144 1151 1329 1418 1421 1425 1433 1438 1453 2925 2931 2952 3005 3016 3033 3059", "poses_and_their_eV_above_it_on_the_structures_mesh": [["Ta to 1 N and 4 Ta; O to 1 Ta; N to 2 Ta", 0.0], ["Ta to 2 N and 4 Ta; O to 1 Ta; N to 2 Ta", 0.33], ["Ta to 2 N and 4 Ta; N to 2 Ta", 0.33]], "structure_Å": "Ta1 0.00 0.00 1.24; C2 2.21 1.80 2.81; H3 2.03 2.74 2.28; H4 1.56 1.71 3.68; H5 3.26 1.72 3.12; O6 1.91 0.67 1.94; H7 2.51 0.66 1.12; C8 -2.03 -2.14 2.34; H9 -2.12 -1.39 3.14; H10 -1.90 -3.14 2.77; H11 -2.94 -2.13 1.71; O12 -0.87 -1.84 1.54; N13 -1.27 1.35 0.93; Ta(s) 0.87 0.16 -1.31; Ta(s) -2.57 0.23 -0.76; Ta(s) -0.46 -2.40 -0.48; Ta(s) -0.50 2.68 -0.44; N(s) 1.29 -1.40 0.08"}, "run_times": ["a search for a fragment's poses with the learned potential PET-MAD (109 atoms): 1,115 s on 16 vCPUs (AMD EPYC).", "relaxations with a learned potential, and not DFT (109 atoms): 45 s on one shared H100.", "rev-vdW-DF2 relaxation of a slab, 6 runs (96 to 109 atoms): 72 to 3,067 s each on 16 vCPUs (AMD EPYC, Intel Xeon).", "rev-vdW-DF2 single point on a slab, with a search for lower electronic states, 3 runs (96 to 109 atoms): 88 to 867 s each on 16 vCPUs (AMD EPYC, Intel Xeon).", "r²SCAN+rVV10 single point on a slab, with a search for lower electronic states, 2 runs (96 to 109 atoms): 280 to 891 s each on 16 vCPUs (AMD EPYC, Intel Xeon).", "optB88-vdW single point on a slab, with a search for lower electronic states, 2 runs (96 to 109 atoms): 127 to 148 s each on 16 vCPUs (AMD EPYC, Intel Xeon).", "RPBE single point on a slab, with a search for lower electronic states, 2 runs (96 to 109 atoms): 103 to 172 s each on 16 vCPUs (Intel Xeon).", "rev-vdW-DF2 force constants of an adsorbate by finite differences in the DFT code, 3 runs (109 atoms): 696 to 996 s each on 16 vCPUs (AMD EPYC)."]}